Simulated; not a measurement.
{"formula": "Sc5Ga3", "space_group": "P6_3/mcm", "property": "relaxed structure and ground state", "method": {"name": "HSEsol", "program": "dft", "in_general": "The crystal is relaxed with density functional theory in a plane-wave PAW code, using HSEsol, a hybrid of PBEsol with a quarter of exact exchange at short range, with spin. DFT starts from a learned potential's guess (PET-MAD or PET-OMat) where that lies near the starting structure, and from the starting structure too where the guess goes far. A few collinear magnetic orders are tried wherever a moment survives, and the relaxation keeps the starting symmetry unless such an order lowers it. All this is at 0 K, for perfectly ordered crystals, without zero-point energy, spin–orbit coupling, a Hubbard U or long-range dispersion forces. Here r²SCAN relaxes each crystal first and searches its magnetic orders. HSEsol then relaxes it again on a coarser k-mesh, and its energy is corrected to the usual mesh by the change that r²SCAN shows between the two. In HSE06, where we tested it, that leaves an error of about 2 meV per atom in an insulator, and up to 20 in a metal. Where both functionals give a crystal no moments and a gap of over 0.15 eV, and r²SCAN shows that the coarser mesh displaces its structure, that is corrected in the same way.", "caveats": ["HSEsol keeps HSE06's screening length, which HSE06's authors chose partly by its agreement with 13 solids' measured band gaps."]}, "notes": ["HSEsol began from r²SCAN's result, and ran on a coarser k-mesh. Its energy is corrected to the usual mesh by the change that r²SCAN shows between the two, which in a metal leaves it uncertain by 5 to 20 meV per atom."], "structure": {"cell": {"a": 8.019, "c": 5.914}, "sites": [["Sc", "4d", "1/3", "2/3", 0], ["Sc", "6g", 0.2442, 0, 0.25], ["Ga", "6g", 0.6023, 0, 0.25]], "relaxed_in": "HSEsol", "starting_structure": "a calculated one from the Materials Project", "before_relaxation": {"space_group": "P6_3/mcm", "cell": {"a": 8.092, "c": 5.948}, "sites": [["Sc", "4d", "1/3", "2/3", 0], ["Sc", "6g", 0.2447, 0, 0.25], ["Ga", "6g", 0.603, 0, 0.25]]}}, "values": {"volume_Å3_per_atom": 20.58, "density_g_per_cm3": 4.38, "formation_energy_eV_per_atom": -0.602, "band_gap_eV": 0.0, "magnetic_order": "none"}, "notes_on_the_results": {"notes": ["Relaxed Sc₅Ga₃: space group P6_3/mcm, 16 atoms in the primitive cell, 20.58 Å³ per atom, 4.38 g/cm³", "Neighbours: Sc1 has 6 Ga at 2.87 Å and 8 Sc (2 at 2.96 and 6 at 3.43 Å). Sc2 has 5 Ga (2 at 2.79, 1 at 2.87 and 2 at 3.20 Å) and 10 Sc (2 at 3.39, 4 at 3.43 and 4 at 3.55 Å). Ga has 9 Sc (2 at 2.79, 5 at 2.87 and 2 at 3.20 Å). The shortest Ga–Ga distance is 3.38 Å.", "Formation energy: −0.602 eV per atom, from hcp Sc (space group P6_3/mmc, ferromagnetic in the lowest state that our search found in HSEsol, unlike the real metal) and α-Ga (space group Cmce).", "Magnetism: no moments. No lower state with moments came from a search in r²SCAN.", "r²SCAN had relaxed the crystal to 21.00 Å³ per atom.", "Band gap (HSEsol): none, so it is a metal."]}, "run_times": {"this_calculation": ["The learned potential PET-MAD, first guess at the structure, which DFT may not use (16 atoms): 12 s on 4 vCPUs (Intel Xeon).", "r²SCAN single point, 11 runs (16 atoms): from 12 s (36 k-points, spin-polarised) to 52 s (150 k-points, spin-polarised, light settings) on 4 vCPUs (AMD EPYC), summing to 4.8 min.", "r²SCAN single point, 9 runs (spin-polarised, light settings): from 19 s (16 atoms, 150 k-points) to 81 s (32 atoms, 108 k-points) on 16 vCPUs (AMD EPYC), summing to 7.3 min.", "r²SCAN relaxation, 2 runs (16 atoms, 150 k-points, spin-polarised, 6 steps): 22 to 34 s each on 16 vCPUs (AMD EPYC).", "HSEsol relaxation (16 atoms, 45 k-points, 4 steps): 5.4 min on 16 vCPUs (Intel Xeon).", "Together these used 4.0 vCPU-hours."]}}